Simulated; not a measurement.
{"property": "binding of a point defect to a dislocation", "host": "AlAs", "host_structure": "zinc-blende", "dislocation": "90° Shockley partial", "burgers_vector": "1/6⟨112⟩, 2.32 Å long", "line": "⟨110⟩", "glide_plane": "{111}", "core": "As core", "form": "glide set, with the double-period reconstruction", "defect": "In in place of As", "series": ["Substitutes for As, and its vacancy, at the 90° Shockley partial (As core; double period) in AlAs, by defect", "In in place of As at the dislocations of AlAs, by dislocation"], "definition": "The defect's energy in the perfect crystal less that at its best place found at the core, each over the same cell without it, so that a positive value means attraction. The defect is defined by the atoms added and removed, and may take any shape. The main value has the Fermi level at the middle of each method's own gap, and on each side the charge that HSE06 makes stable there, among those found. The cores' own bands keep their filling.", "cell": "A periodic cell of 576 atoms, 16.1 Å long along the line, has two straight dislocations of opposite sign, joined by a ribbon of intrinsic stacking fault. Each lies 20 Å from the nearest other, and the cell was strained to cancel its mean stress, except along the line. The two cores are chemically unlike, and can carry opposite charges, which shifts each one's electrostatic potential. One dislocation takes the defect.", "method": "Plane-wave PAW DFT in our DFT code, at 0 K, with no vibrations or spin–orbit coupling. Every run has a cutoff of 330 eV (the middle of its fade, and below the program's default for many elements), with our DFT code's larger frozen core for As, and Gaussian smearing of 0.01 eV. r²SCAN relaxed the structures, at its own lattice. The values in HSE06 and a dielectric-dependent r²SCAN hybrid (12.1% exact exchange, which is 1/ε∞ in r²SCAN) are single points on those. Each supercell's energy follows our DFT code's search for lower electronic states, magnetic ones included. The reference is a perfect supercell of 576 atoms with the same length along the line. Forces are under 0.02 eV/Å, at the k-point (¼, ¼, ¼). Charged cells have Kumagai and Oba's correction, with r²SCAN's static permittivity (a mean of 10.3), and the two cells are aligned by the potential at the atoms farthest from the cores. A charge counts only where our own test finds its carriers bound to the defect, and not spread through the cell or along a core. A carrier that only a hybrid's own relaxation would trap is missed.", "search": "At the core the learned potential PET-MAD made 64 relaxations, from unlike sites and from random leaps. At each charge of the main search another learned potential relaxed 44 starts. DFT relaxed 40 structures: the lowest of those and some sites picked for their strain or bonding, and at other charges its own lowest and some with a bond opened, and some in or beside the form in which the clean core traps a pair of carriers. The perfect crystal was searched likewise, with 16 in DFT.", "known_errors": "This kind of calculation missed its small check against measurements. In Si, r²SCAN binds neutral O 44% and neutral B 90% more strongly than measured, and neutral Au 53% more weakly, though measurements average over sites. A weaker check of sites, mostly against images of nitride alloys, passed with 9 of 10: in eight cases in GaN, AlN and diamond (four from one experiment) r²SCAN puts the solute on the observed side of the core, as its size alone would, and in GaN it picks the dislocation that gathers more Al, but not the one that gathers more Mg. Binding energies in other hosts, and the charge levels, are unchecked. In 15 repeats, a cell with 1.8 times the atoms changed r²SCAN's binding by 0.025 eV (3%) on average, and by up to 0.08 eV (20%) for a charged dopant in GaAs. In 5, a longer line changed it by 0.016 eV (1%) on average. In 29 random cases, two searches from different seeds, one twice as wide and neither with exchanges of atoms, gave main values within 0.05 eV in 25. For a vacancy and an interstitial in SiC they differed by 0.6 and 0.7 eV (19 and 66%). In 6 cases the energy at some charge differed by over 0.1 eV, so the other charges and the levels are less sure. On 67 bindings in 14 semiconductors, r²SCAN in VASP differed by 0.024 eV (2%) on average, and at most by 0.18 eV (43%), for Cu in InP. That leaves out five in which VASP ended in another spin state, and those in which it gave no value. In 58 tests of r²SCAN, PBEsol and RPBE on small cells, these settings gave forces within 0.5% of those at 600 eV with the default cores.", "doubts": ["A charged defect's binding here includes the electrostatic potential of a charged line, which depends on the distance to the other core, and in a real crystal on its screening.", "Some of these results are doubtful; see the notes after them."], "charge": {"at_the_core": -1, "in_the_perfect_crystal": 0}, "binding_energy_eV": {"r²SCAN": 2.34, "HSE06": 2.26, "dielectric-dependent r²SCAN hybrid": 2.35}, "agreement": "All find attraction. They span 0.09 eV, or 4% of their mean size.", "by_charge": {"+3": {"r²SCAN at the core": "not calculated", "r²SCAN in the perfect crystal": "4 Al at 2.74–3.12 Å, 1.0 μB, and metastable, as freeing carriers to a band gains 0.21 eV"}, "+2": {"r²SCAN at the core": "changes the other dislocation's bonds, probably by passing carriers to it", "r²SCAN in the perfect crystal": "4 Al at 2.60–3.08 Å, 0.0 μB, and metastable, as freeing carriers to a band gains 0.16 eV"}, "+1": {"r²SCAN at the core": "not calculated", "r²SCAN in the perfect crystal": "4 Al at 2.73 Å, 3.0 μB"}, "0": {"r²SCAN at the core": "3 Al + 1 As at 2.54–2.92 Å, 0.0 μB", "r²SCAN in the perfect crystal": "4 Al at 2.59–2.71 Å, 2.0 μB", "binding_eV": {"r²SCAN": 2.16, "HSE06": 2.2}}, "−1": {"r²SCAN at the core": "3 Al + 1 As at 2.54–2.74 Å, 1.0 μB", "r²SCAN in the perfect crystal": "4 Al at 2.54–2.67 Å, 1.0 μB", "binding_eV": {"r²SCAN": 2.57, "HSE06": 2.53}}, "−2": {"r²SCAN at the core": "3 Al + 2 As at 2.63–3.18 Å, 0.0 μB", "r²SCAN in the perfect crystal": "4 Al at 2.51 Å, 0.0 μB", "binding_eV": {"r²SCAN": 3.28, "HSE06": 3.15}}, "−3": {"r²SCAN at the core": "3 Al + 1 As at 2.59–2.90 Å, 1.0 μB, but not stable while the clean core is neutral, so the core itself may hold these carriers", "r²SCAN in the perfect crystal": "not calculated"}}, "charge_levels": {"about": "Transitions between the charges that count, in eV above the perfect crystal's valence edge, so with no shallow, hydrogen-like ones. HSE06 has only the charges that r²SCAN makes stable, or nearly so, in or near its gap, at the core or in the crystal. The core's are given only within the window in which the clean core stays neutral, as judged by the clean array's bands and by opening a bond to trap two carriers. Here it's narrowed by a deeper trap, which separate runs found by relaxing a guest's charged form without the guest.", "r²SCAN": {"crystal's_gap": 1.81, "in_the_perfect_crystal": {"+1/0": 0.74, "0/−1": 1.14, "−1/−2": 1.57}, "window": [0.78, 0.96], "at_the_core": {"−1/−2": 0.86}, "binding_eV_with_the_Fermi_level_at_the_window's_ends": [2.21, 2.49]}, "HSE06": {"crystal's_gap": 2.09, "in_the_perfect_crystal": {"+3/+2": 0.07, "+2/+1": 0.1, "+1/0": 0.93, "0/−1": 1.32, "−1/−2": 1.75}, "window": [0.77, 1.23], "at_the_core": {"0/−1": 0.98, "−1/−2": 1.14}, "binding_eV_with_the_Fermi_level_at_the_window's_ends": [2.04, 2.54]}}, "by_place": {"about": "r²SCAN's binding at each unlike place that it relaxed, with the charge 0 there and in the perfect crystal. It leaves out 2 where the defect didn't hold that charge or the other dislocation changed, which may be lower.", "columns": ["x from the core's middle (Å)", "y", "the clean site's volume (% over the crystal's)", "nearest atoms", "binding (eV)"], "rows": [[1.0, -0.4, 2.0, "3 Al + 1 As at 2.54–2.92 Å, with 0 μB, for 2 in the crystal", 2.16], [-0.3, -0.3, 2.9, "2 Al + 1 As at 2.60–2.71 Å, with 0 μB, for 2 in the crystal", 1.72], [0.1, 3.0, 6.3, "4 Al at 2.62–2.75 Å, with 0 μB, for 2 in the crystal", 1.06], [-2.2, -4.0, -6.1, "4 Al at 2.52–2.71 Å, with 0 μB, for 2 in the crystal", 0.02], [-9.0, 9.6, 0.1, "4 Al at 2.58–2.70 Å", 0.02, "between the dislocations"]]}, "structures_in_r²SCAN": {"about": "Of the main states. Atoms are given in Å from the guest, with z along the line, and at the core y normal to {111}. The crystal's nearest neighbours are 2.46 Å apart. A Löwdin charge depends on its basis, and suits only a comparison of the two places.", "clean_core": {"period_ang": 8.03, "in_8.03_ang_of_line": {"rings_of_3_4_5_or_7_atoms": {"5": 4, "7": 8}, "atoms_without_their_four_usual_neighbours": {"As bonded to 3 Al and 1 As": 4}}, "shortest_and_longest_bonds_ang": {"Al–As": [2.39, 2.56], "As–As": [2.51, 2.51]}, "least_and_greatest_bond_angle_deg": [94, 133]}, "at_the_core": {"ang_from_the_core's_middle": 1.0, "side": "level with its middle", "clean_site's_Voronoi_volume_percent_over_the_crystal's": 2.0, "clean_site's_neighbours": {"Al": 3, "As": 1}, "electron's_potential_energy_at_the_clean_site_over_the_far_atoms'_eV": -1.09, "nearest_atoms": "3 Al + 1 As at 2.54–2.74 Å", "ang_off_its_site": 0.14, "host_atoms_that_moved_over_0.3_bonds": 0, "Lowdin_charge_e": -0.1, "moment_added_to_the_cell_muB": 1.0, "guest's_Hirshfeld_moment_muB": 0.26, "charge_correction_eV": 0.07, "atoms": ["In 0.00 0.00 0.00", "Al -1.52 0.93 1.82", "As 2.46 -0.01 1.01", "Al 0.07 0.98 -2.47", "Al -0.65 -2.56 -0.74", "As 0.40 -3.26 1.35", "As -0.75 3.31 1.28", "Al 3.48 0.91 -0.96", "As 2.33 0.06 -2.96", "Al 2.68 -2.42 1.16", "As -3.73 0.07 1.14", "Al -0.82 -2.44 3.36", "As -1.42 -0.08 4.06", "As 0.41 -3.35 -2.77", "As -1.31 -0.09 -4.17", "As -0.58 3.38 -2.77"]}, "in_the_perfect_crystal": {"nearest_atoms": "4 Al at 2.59–2.71 Å", "ang_off_its_site": 0.1, "host_atoms_that_moved_over_0.3_bonds": 0, "Lowdin_charge_e": -0.22, "moment_added_to_the_cell_muB": 2.0, "guest's_Hirshfeld_moment_muB": 0.61, "relaxation_volume_from_the_cell's_pressure_ang3": 14.8, "atoms": ["In 0.00 0.00 0.00", "Al 0.12 -2.58 -0.15", "Al -1.21 1.04 2.04", "Al -1.22 0.97 -2.21", "Al 2.54 0.93 -0.08", "As 0.02 0.08 3.96", "As -2.27 -3.25 -0.07", "As 1.21 -3.27 1.95", "As -3.48 0.08 1.97", "As 3.54 0.04 1.97", "As -3.48 0.05 -2.07", "As 0.05 0.05 -4.10", "As 2.36 3.37 -0.06", "As 3.55 0.04 -2.11", "As -1.14 3.40 -2.08", "As 1.25 -3.33 -2.16", "As -1.16 3.47 2.00"]}}, "notes_on_the_results": {"doubts": ["At the main charge, a state 0.07 eV lower in r²SCAN was set aside, as the other dislocation's bonds had changed in it."]}, "run_times": ["r²SCAN relaxation of the host alone in the dipole's cell, with a search for lower electronic states, in our DFT code (576 atoms): 30 s on one H100.", "a search of a defect's sites and shapes, with the learned potential PET-MAD, 2 runs (576 atoms): 152 to 264 s each on 16 vCPUs (AMD EPYC, Intel Xeon).", "r²SCAN relaxation of the defect in the dipole's cell, with a search for lower electronic states, in our DFT code, 40 runs (576 atoms): 32 to 268 s each on one H100.", "relaxations with a learned potential, and not DFT, 11 runs (576 atoms): 5 to 12 s each on one shared H100.", "r²SCAN relaxation of the host after the guest has left, in the dipole's cell, with a search for lower electronic states, in our DFT code, 4 runs (576 atoms): 218 to 355 s each on one H100.", "HSE06 single point of the defect in the dipole's cell, with a search for lower electronic states, in our DFT code, 4 runs (576 atoms): 50 to 63 s each on one H100.", "HSE06 single point of the host alone in the dipole's cell, with a search for lower electronic states, in our DFT code (576 atoms): 49 s on one H100.", "r²SCAN relaxation of carriers that the clean core traps, in the dipole's cell, with a search for lower electronic states, in our DFT code, 2 runs (576 atoms): 32 to 213 s each on one H100.", "HSE06 single point of carriers that the clean core traps, in the dipole's cell, with a search for lower electronic states, in our DFT code (576 atoms): 50 s on one H100.", "dielectric-dependent r²SCAN hybrid single point of the defect in the dipole's cell, with a search for lower electronic states, in our DFT code (576 atoms): 72 s on one H100.", "dielectric-dependent r²SCAN hybrid single point of the host alone in the dipole's cell, with a search for lower electronic states, in our DFT code (576 atoms): 77 s on one H100.", "r²SCAN relaxation of the host alone in the perfect supercell, with a search for lower electronic states, in our DFT code (576 atoms): 24 s on one H100.", "r²SCAN relaxation of the defect in the perfect supercell, with a search for lower electronic states, in our DFT code, 16 runs (576 atoms): 30 to 410 s each on one H100.", "HSE06 single point of the defect in the perfect supercell, with a search for lower electronic states, in our DFT code, 6 runs (576 atoms): 50 to 247 s each on one H100.", "HSE06 single point of the host alone in the perfect supercell, with a search for lower electronic states, in our DFT code (576 atoms): 50 s on one H100.", "dielectric-dependent r²SCAN hybrid single point of the defect in the perfect supercell, with a search for lower electronic states, in our DFT code (576 atoms): 116 s on one H100.", "dielectric-dependent r²SCAN hybrid single point of the host alone in the perfect supercell, with a search for lower electronic states, in our DFT code (576 atoms): 72 s on one H100."]}